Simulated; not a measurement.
{"material": "Rh(001) on HfSiO₄(101) (zircon structure)", "family": "metal films on oxides and halides", "design": {"metal": "Rh(001)", "substrate": "HfSiO4(101)"}, "interface": "Rh(001) on HfSiO₄(101) (zircon structure)", "metal_structure": "fcc", "model": "A clean film on a clean face, at 0 K. It is strained to a common cell with at least six of its atoms to a layer, and never to a smaller one or a multiple of that, even where the two lattices match, so it usually meets the face at many different sites. The work of adhesion is the work to part them, or twice the metal's surface energy if that is less. The contact angle follows from it by the Young–Dupré equation.", "method": "r²SCAN+rVV10 with PAW at 450 eV, in the DFT code. The learned potential PET-MAD searched for the face's reconstruction and the film's placing, and DFT relaxed the lowest that it found, with the ceramic's lower half held and the film's outer layers rigid. There is no dipole correction. Each material's crystal and surface energy, and an insulator's band edges, were calculated once beforehand, and aren't among this design's timed runs.", "check_against_measurements": {"summary": "The work of adhesion was compared with published wetting, mostly read at second hand (Harding 1970, Ogino 1973, Li 1992, Gladkikh 2015, and others). Nearly all is of liquid drops, whose works were divided by 0.78, the median ratio of the liquids' measured tensions to the calculated surface energies. On 46 pairs, changes were 0.73 J/m² off, against 0.84 for predicting none, but changes of substrate alone were no better than predicting none, and Fe, Co and Ni on silica came out about 1 J/m² too low. So the least change is supported only for a change of metal. A single contact angle, fitted to all pairs, does better, at 0.60. Pairs that reacted in the laboratory were left out, though some are allowed here, such as Ti on MgO. The angle was not scored, and the height and the barrier are unchecked. Three pairs that were found later, on Y₂O₃ and BaTiO₃, were missed by 0.4 to 0.6 J/m², and leave those figures nearly as they are. Only 16 of the listed crystals were compared, so the rest are unchecked, as are films of Sb, Bi and compounds.", "properties": {"work of adhesion": {"bar": "missed, with an error in a change of 0.73 J/m² where at most 0.45 was allowed, and 73% of signs right where 80% were needed", "least_change_taken_as_resolved": "0.8 J/m²"}}, "failed": {"a work of adhesion's change between two substrates": "an error in a change of 0.68 J/m², against a bar of 0.45 and 0.60 for predicting no change"}}, "caution": "Some of these results are doubtful; see the notes after them.", "work_of_adhesion_J_per_m2": 1.87, "work_to_part_J_per_m2": 1.87, "work_to_part_before_sides_relax_J_per_m2": 2.27, "work_to_part_by_PET_MAD_J_per_m2": 1.26, "given_back_as_sides_relax_J_per_m2": {"film": 0.11, "ceramic": 0.29}, "contact_angle_degrees": 113, "metal_surface_energy_J_per_m2": 3.08, "ceramic_surface_energy_mean_of_both_faces_J_per_m2": 2.01, "first_layer_above_highest_ceramic_atom_angstrom": 2.05, "first_layer_to_nearest_ceramic_atom": {"Rh–Hf": {"least_angstrom": 2.58, "mean_angstrom": 2.93, "film_atoms": 8, "film_atoms_near_the_least": 5, "near_means_within_angstrom": 0.35}, "Rh–O": {"least_angstrom": 2.13, "mean_angstrom": 2.43, "film_atoms": 8, "film_atoms_near_the_least": 5, "near_means_within_angstrom": 0.35}, "Rh–Si": {"least_angstrom": 3.2, "mean_angstrom": 3.58, "film_atoms": 8, "film_atoms_near_the_least": 5, "near_means_within_angstrom": 0.35}}, "in_the_top_angstrom_of_a_cell_of_the_bare_face": "4 O, 1 Hf and 1 Si", "area_angstrom2": 58.3, "film_principal_strains": [0.039, -0.0233], "angle_as_laid_between_film_shortest_in_plane_bond_and_face_shortest_repeat_degrees": 0.0, "k_mesh": [5, 3, 1], "electron_barrier_with_HSE06_edges_eV": 3.9, "ceramic_HSE06_gap_on_its_mesh_eV": 7.3, "barrier_range_over_the_middle_atoms_eV": 0.84, "barrier_definition": "The bulk's HSE06 conduction edge, lined up on the electrostatic potential at the slab's middle atoms, less the slab's r²SCAN+rVV10 Fermi level. The range is the span of those atoms' line-ups. That span is between single sites of a thin, relaxed slab, and isn't the mean's error. In 173 test designs the innermost atoms alone moved the mean by at most about 0.25 eV.", "bulk_HSE06_and_r2SCAN_edges_seconds_on_16_CPUs": 36, "structure_relaxed_by_PET_MAD": {"cell_angstrom": [[5.518, 0.0, 0.0], [2.295, 10.556, 0.0], [0.0, 0.0, 26.155]], "elements": ["Hf", "Hf", "O", "O", "O", "O", "O", "O", "O", "O", "Si", "Si", "Si", "Si", "O", "O", "O", "O", "O", "O", "O", "O", "Hf", "Hf", "Hf", "Hf", "O", "O", "O", "O", "O", "O", "O", "O", "Si", "Si", "Si", "Si", "O", "O", "O", "O", "O", "O", "O", "O", "Hf", "Hf", "Rh", "Rh", "Rh", "Rh", "Rh", "Rh", "Rh", "Rh", "Rh", "Rh", "Rh", "Rh", "Rh", "Rh", "Rh", "Rh", "Rh", "Rh", "Rh", "Rh", "Rh", "Rh", "Rh", "Rh", "Rh", "Rh", "Rh", "Rh", "Rh", "Rh", "Rh", "Rh"], "positions_angstrom": [[0.787, 1.461, 5.626], [4.694, 6.739, 5.626], [1.772, 3.197, 5.501], [5.679, 8.475, 5.501], [3.321, 5.29, 5.5], [4.933, 0.012, 5.5], [4.683, 2.662, 5.895], [3.071, 7.94, 5.895], [2.343, 0.309, 6.289], [6.25, 5.587, 6.289], [2.073, 4.594, 6.246], [5.98, 9.872, 6.246], [4.738, 2.62, 7.476], [3.127, 7.898, 7.476], [0.556, 1.631, 7.64], [4.463, 6.909, 7.64], [2.191, 4.507, 7.919], [6.098, 9.785, 7.919], [3.47, 2.039, 8.279], [1.858, 7.317, 8.279], [4.924, 4.003, 8.279], [3.313, 9.281, 8.279], [2.064, 0.515, 8.593], [5.97, 5.793, 8.593], [3.159, 3.801, 9.636], [7.063, 9.064, 9.645], [0.317, 0.287, 10.015], [4.227, 5.575, 10.016], [1.788, 2.244, 10.063], [5.679, 7.529, 10.066], [1.447, 5.096, 10.322], [5.333, 10.308, 10.328], [4.696, 2.683, 10.63], [3.056, 7.953, 10.694], [0.469, 1.681, 10.818], [4.368, 6.964, 10.838], [1.562, 4.992, 11.961], [5.483, 10.249, 11.963], [2.911, 4.069, 11.923], [6.819, 9.314, 11.966], [0.468, 1.571, 12.427], [4.389, 6.868, 12.449], [5.868, 4.276, 12.707], [4.258, 9.562, 12.77], [3.307, 1.158, 12.626], [1.718, 6.394, 12.776], [4.388, 2.921, 12.704], [2.775, 8.148, 12.796], [6.979, 9.402, 15.046], [9.723, 9.523, 14.914], [8.315, 11.873, 14.69], [9.566, 14.299, 15.01], [9.406, 17.135, 14.936], [5.512, 11.889, 14.753], [12.288, 14.372, 15.182], [12.185, 17.166, 14.949], [5.684, 7.924, 16.815], [8.45, 7.94, 16.791], [8.343, 10.572, 16.897], [8.207, 13.168, 16.929], [8.113, 15.836, 16.87], [11.086, 10.576, 16.958], [10.91, 13.196, 16.93], [10.847, 15.862, 16.834], [6.996, 9.247, 18.761], [9.755, 9.247, 18.761], [9.639, 11.886, 18.761], [9.524, 14.525, 18.761], [9.408, 17.164, 18.761], [6.88, 11.886, 18.761], [12.283, 14.525, 18.761], [12.167, 17.164, 18.761], [5.675, 7.928, 20.655], [8.434, 7.928, 20.655], [8.318, 10.567, 20.655], [8.202, 13.206, 20.655], [8.086, 15.844, 20.655], [11.077, 10.567, 20.655], [10.961, 13.206, 20.655], [10.845, 15.844, 20.655]]}, "structure_relaxed_by_DFT": {"cell_angstrom": [[5.518, 0.0, 0.0], [2.295, 10.556, 0.0], [0.0, 0.0, 26.155]], "elements": ["Hf", "Hf", "O", "O", "O", "O", "O", "O", "O", "O", "Si", "Si", "Si", "Si", "O", "O", "O", "O", "O", "O", "O", "O", "Hf", "Hf", "Hf", "Hf", "O", "O", "O", "O", "O", "O", "O", "O", "Si", "Si", "Si", "Si", "O", "O", "O", "O", "O", "O", "O", "O", "Hf", "Hf", "Rh", "Rh", "Rh", "Rh", "Rh", "Rh", "Rh", "Rh", "Rh", "Rh", "Rh", "Rh", "Rh", "Rh", "Rh", "Rh", "Rh", "Rh", "Rh", "Rh", "Rh", "Rh", "Rh", "Rh", "Rh", "Rh", "Rh", "Rh", "Rh", "Rh", "Rh", "Rh"], "positions_angstrom": [[0.787, 1.461, 5.626], [4.694, 6.739, 5.626], [1.772, 3.197, 5.501], [5.679, 8.475, 5.501], [3.321, 5.29, 5.5], [4.933, 0.012, 5.5], [4.683, 2.662, 5.895], [3.071, 7.94, 5.895], [2.343, 0.309, 6.289], [6.25, 5.587, 6.289], [2.073, 4.594, 6.246], [5.98, 9.872, 6.246], [4.738, 2.62, 7.476], [3.127, 7.898, 7.476], [0.556, 1.631, 7.64], [4.463, 6.909, 7.64], [2.191, 4.507, 7.919], [6.098, 9.785, 7.919], [3.47, 2.039, 8.279], [1.858, 7.317, 8.279], [4.924, 4.003, 8.279], [3.313, 9.281, 8.279], [2.064, 0.515, 8.593], [5.97, 5.793, 8.593], [3.173, 3.796, 9.643], [7.077, 9.053, 9.654], [0.319, 0.292, 9.994], [4.232, 5.581, 10.008], [1.803, 2.238, 10.064], [5.689, 7.52, 10.084], [1.431, 5.07, 10.311], [5.332, 10.303, 10.288], [4.723, 2.697, 10.613], [3.068, 7.947, 10.685], [0.476, 1.68, 10.808], [4.372, 6.959, 10.856], [1.595, 4.981, 11.946], [5.485, 10.254, 11.918], [2.971, 4.096, 11.88], [6.831, 9.333, 11.918], [0.46, 1.538, 12.415], [4.37, 6.838, 12.478], [5.989, 4.19, 12.767], [4.271, 9.538, 12.708], [3.296, 1.173, 12.558], [1.702, 6.408, 12.709], [4.397, 2.912, 12.71], [2.754, 8.166, 12.805], [6.989, 9.409, 15.0], [9.723, 9.54, 14.84], [8.304, 11.854, 14.617], [9.516, 14.326, 14.906], [9.372, 17.187, 14.86], [5.507, 11.875, 14.684], [12.247, 14.394, 15.12], [12.182, 17.17, 14.828], [5.664, 7.944, 16.733], [8.442, 7.95, 16.718], [8.338, 10.586, 16.841], [8.193, 13.179, 16.853], [8.085, 15.851, 16.782], [11.065, 10.587, 16.89], [10.866, 13.221, 16.851], [10.813, 15.876, 16.745], [6.981, 9.258, 18.674], [9.74, 9.258, 18.674], [9.624, 11.897, 18.674], [9.508, 14.536, 18.674], [9.392, 17.175, 18.674], [6.865, 11.897, 18.674], [12.267, 14.536, 18.674], [12.151, 17.175, 18.674], [5.659, 7.939, 20.568], [8.418, 7.939, 20.568], [8.302, 10.578, 20.568], [8.186, 13.217, 20.568], [8.07, 15.856, 20.568], [11.062, 10.578, 20.568], [10.946, 13.217, 20.568], [10.83, 15.856, 20.568]]}, "notes_on_the_results": {"warnings": ["The first layer's atoms have moved sideways against one another by 0.6 Å in rms, so that layer has turned or rearranged under the rest of the film, and the results are for that structure. In PET-MAD this placing takes 1.26 J/m² to part, against a median of 1.26 for all 16."]}, "run_times": ["search of a film's placings with PET-MAD (80 atoms): 109 s on 16 vCPUs (AMD EPYC).", "r²SCAN+rVV10 relaxation of a slab, 5 runs (32 to 80 atoms): 52 to 229 s each on 16 vCPUs (AMD EPYC, Intel Xeon).", "r²SCAN+rVV10 levels of a slab (80 atoms): 47 s on 16 vCPUs (AMD EPYC)."]}